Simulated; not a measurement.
{"formula": "ScPd2Zn3", "space_group": "P6/mmm", "property": "surface energy and work function", "of": {"face": "(1 0 -1 0)", "terminations": ["half a plane of Pd, with 2 Zn at 0.73 Å beneath it as cut", "half a plane of Pd, with ScZn at 1.46 Å beneath it as cut"]}, "method": {"name": "r²SCAN on a slab", "program": "dft", "known_error": "In our r²SCAN tests, work functions were 0.2 eV too low on average and up to 0.7 (37 faces of 16 crystals), and five elements' mean surface energies within 21% of measurement; compounds' are untested."}, "notes": ["The surface stress is rough: in our test on one face of a metal, it went from 0.8 to 1.9 N/m with the mesh and the thickness.", "The cut leaves half of one plane on each side, and a face that ends in a whole plane can have very different values.", "The slab's two sides differ, so its energy and stress are their means, and any pair of numbers is in the order of the terminations.", "The slab is bare and stoichiometric. A learned potential (PET-OMat) chose its cut and starting positions, from which r²SCAN relaxed it, with its middle held. A reconstruction may have been missed, and no other thickness was tried."], "values": {"mean_surface_energy_J_per_m2": 1.43, "work_function_eV": [4.35, 3.84], "mean_tensile_surface_stress_averaged_over_directions_N_per_m": 1.1, "outer_atoms_move_out_from_slab_middle_A": [{"Pd": -0.35}, {"Pd": -0.22}]}, "structure": {"cell": {"a": 5.071, "c": 4.31}, "sites": [["Sc", "1a", 0, 0, 0], ["Pd", "2c", "1/3", "2/3", 0], ["Zn", "3g", 0.5, 0, 0.5]], "relaxed_in": "r²SCAN", "starting_structure": "a calculated one from the Alexandria database", "slab": {"atoms": 48, "thickness_A": 17.6, "surface_cell": {"a": 6.66, "b": 6.65, "gamma": 80.7}}}, "ground_state": {"method": "r²SCAN", "program": "dft", "energy_above_hull_meV_per_atom": 5, "magnetic_order": "none"}, "notes_on_the_results": {"notes": ["The cut breaks 18.3 Sc–Zn (3.33 Å), 13.7 Pd–Zn (2.61 Å), 11.4 Sc–Pd (2.93 Å), 9.2 Zn–Zn (2.54 Å) and 6.9 Pd–Pd (2.93 Å) bonds per nm², for the two new faces together.", "Another cut of this face gives 1.36 J/m², as the mean of its two sides."]}, "run_times": {"this_property": ["The learned potential PET-OMat, first guess at the structure, which DFT may not use (6 atoms): 13 s on 4 vCPUs (AMD EPYC).", "The learned potential PET-OMat, screening and relaxations of candidate slabs, 3 runs (at most 112 atoms): from 37 s (1 face) to 5.4 min (12 faces) on 16 vCPUs, summing to 6.6 min.", "r²SCAN relaxation in a fixed cell, 5 runs (cell with vacuum): from 21 s (24 atoms, 64 k-points, 5 steps) to 2.6 min (60 atoms, 25 k-points, 8 steps) on 16 vCPUs, summing to 6.4 min.", "r²SCAN single point, 7 runs: from 23 s (24 atoms, 121 k-points, cell with vacuum) to 1.7 min (48 atoms, 81 k-points, cell with vacuum) on 16 vCPUs, summing to 5.6 min.", "r²SCAN single point, 3 runs (6 atoms): from 13 s (1,936 k-points) to 38 s (2,366 k-points) on 4 vCPUs (AMD EPYC), summing to 86 s.", "Together these used 5.1 vCPU-hours.", "These runs were for 5 cuts of its faces together."]}}